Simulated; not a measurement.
{"formula": "Cs2AcPuO6", "space_group": "Fm-3m", "property": "magnetic ground state among collinear orders", "method": {"name": "r²SCAN+U (U = 1 eV on Pu)", "program": "dft", "known_error": "Our tests don't give its error for the magnetic order of a compound of Np or Pu, and it can choose the wrong order, or give one to a crystal that really has none."}, "notes": ["The moments are spins alone, and a site's is that within a sphere whose radius is about 0.4 of its atom's shortest bond.", "The values with spin–orbit coupling rest on a further run, with no atom moved and the spins started along c. All the others leave it out. A small change in an actinide's spin doesn't show that the coupling matters little.", "The moments on plutonium are the spins alone, without the orbital moment, which opposes the spin and is usually as large or larger. The real moments on plutonium, and their order, may be quite different, or they may vanish.", "With spin–orbit coupling a gap in r²SCAN+U is usually too narrow, so it needn't be nearer the real one than the gap without."], "caution": "Some of these results are doubtful; see the notes after them.", "values": {"magnetic_order": "antiferromagnetic", "kind_of_order_is_decided_in_this_method": true, "net_moment_μB_per_formula_unit": 0.0, "site_moments_μB": {"Pu": [1.31, -1.31], "O": [0.08, -0.08]}, "with_spin_orbit": {"sizes_of_spin_moments_μB": {"Pu": 1.19}}, "without_it_on_the_same_k_points": {"sizes_of_spin_moments_μB": {"Pu": 1.31}}, "list_of_orders": [{"order": "the ground state's order (spins opposed in half of the Pu–Pu pairs at 6.41 Å)", "energy_meV_per_magnetic_atom": -4.4}, {"order": "parallel spins", "energy_meV_per_magnetic_atom": 0}, {"order": "spins opposed in 2/3 of the Pu–Pu pairs at 6.41 Å", "energy_meV_per_magnetic_atom": 0.1}, {"order": "no moments", "energy_meV_per_magnetic_atom": 968}]}, "structure": {"cell": {"a": 9.059}, "sites": [["Cs", "8c", 0.25, 0.25, 0.25], ["Ac", "4a", 0, 0, 0], ["Pu", "4b", 0.5, 0.5, 0.5], ["O", "24e", 0.2771, 0, 0]], "relaxed_in": "r²SCAN+U (U = 1 eV on Pu)", "starting_structure": "a calculated one from the Alexandria database"}, "ground_state": {"method": "r²SCAN+U", "program": "dft", "energy_above_hull_meV_per_atom": 9}, "notes_on_the_results": {"notes": ["By their coarse meshes of k-points, the list's energies can be several meV off.", "Spins are opposed in half of the Pu–Pu pairs at 6.41 Å and in all at 9.06 Å. The spins form alternating (111) layers, 5.2 Å apart. With its spins parallel, the net moment is 1.00 μB per formula unit, which counts the spin outside the spheres too.", "This is the lowest state found from four collinear starts. The list's distances and energies, per Pu, are from rougher runs with fewer k-points, on the structure relaxed from parallel spins. With the full k-points, and relaxed only where that promised a gain, this state lies 4.4 meV per Pu below parallel spins. Relaxing this order promised next to no gain, so its structure is the one to which the parallel start relaxed. In the list, the state at +968 is a metal.", "The electrons with a U may settle in several states, and this is the lowest that a search found in this cell."]}}